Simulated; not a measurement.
{"formula": "InSb", "space_group": "F-43m", "property": "self-trapping of a carrier as a small polaron", "of": {"carrier": "electron"}, "method": {"name": "r²SCAN+rVV10 supercell at one k-point, searched from several distortions in PBEsol, with the carrier's self-interaction avoided by taking its energy from an orbital of the distorted, neutral cell and its forces from a run with a twentieth of it", "program": "VASP 6.6.1, with our DFT code for the permittivities", "known_error": "In 34 cases in oxides and halides, of which only three were free holes, it agreed with measurement on whether a carrier traps itself."}, "notes": ["A starting distortion around a single atom was calculated for In, and for no other element.", "The values leave out spin–orbit coupling.", "The remaining notes are on the crystal's structure and ground state.", "With spin–orbit coupling a gap in r²SCAN+rVV10 is usually too narrow, so it needn't be nearer the real one than the gap without."], "caution": "The crystal's structure or ground state is in some doubt; see the notes after the results.", "values": {"trapping_energy_eV": 0.0}, "structure": {"cell": {"a": 6.521}, "sites": [["In", "4a", 0, 0, 0], ["Sb", "4c", 0.25, 0.25, 0.25]], "relaxed_in": "r²SCAN+rVV10", "starting_structure": "a measured one from the Crystallography Open Database"}, "ground_state": {"method": "r²SCAN+rVV10", "program": "our DFT code", "energy_above_hull_meV_per_atom": 0, "magnetic_order": "none"}, "notes_on_the_results": {"notes": ["The supercell has 54 atoms, and its images lie 13.8 Å apart. In that cell, at one mean-value k-point, away from Γ, VASP relaxed one starting distortion with PBEsol, in which it never bound the electron, and then that one with r²SCAN+rVV10. In r²SCAN+rVV10, at that k-point, the undistorted cell's lowest empty orbital is 57% on In and 43% on Sb, counting only what lies within spheres about the atoms, which would miss much of it if it is s-like.", "No self-trapped electron was found. From the likeliest starting structure it spread too far to count as localised in both functionals, even when the forces that it exerts on the atoms were artificially increased. So the trapping energy is given as 0. A large polaron, wider than the cell, isn't ruled out.", "The remaining notes are on the crystal's structure and ground state.", "In r²SCAN+rVV10, a gap as narrow as this crystal's is often half the real one, or less."]}, "run_times": {"this_property": ["Our DFT code, r²SCAN single point, 2 runs (2 atoms): 3 s (8×8×8 k-mesh) and 7 s (5×5×5 k-mesh) on 4 vCPUs (Intel Xeon).", "Our DFT code, r²SCAN single point with band energies, 3 runs (2 atoms, 7×7×7 k-mesh): from 6 s (bands at 72 k-points) to 12 s (bands at 2 k-points) on 4 vCPUs (Intel Xeon), summing to 26 s.", "Our DFT code, r²SCAN DFPT permittivity and Born charges with their ground state (2 atoms, 5×5×5 k-mesh): 37 s on 4 vCPUs (Intel Xeon).", "Our DFT code, r²SCAN DFPT Γ-point phonons with their ground state (2 atoms, 5×5×5 k-mesh): 40 s on 4 vCPUs (Intel Xeon)."]}}